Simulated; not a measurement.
{"formula": "Fe2Rh5Ir", "space_group": "I4/mmm", "property": "magnetic ground state among collinear orders", "method": {"name": "r²SCAN", "program": "dft", "known_error": "On metals of V to Ni other than oxides and halides in our tests, it told rightly whether a magnet has a net moment or is an antiferromagnet in 82 of 96, made strong magnets' net moments 14% too large on average, and gave moments to 13 of 22 that have no magnetic order. Its competing phases and elements may have used any of our builds. Put on one zero, their energies agreed within 0.13 meV per atom in nine of ten, but about one magnetic run in fifty ended in another state."}, "notes": ["The moments are spins alone, and a site's is that within a sphere whose radius is about 0.4 of its atom's shortest bond.", "A label such as Rh1 counts that element's sites, in the structure's order.", "The values with spin–orbit coupling rest on a further run, with no atom moved and the spins started along c. All the others leave it out.", "r²SCAN puts the magnetic metals Cr, Fe and Co too low in energy beside many of their compounds, so one that has been made can seem unstable, most of all where that element is among its competing phases.", "Plain r²SCAN's moments in the antiferromagnetic metals that we tested were about right where the measured ones are large, but 1 to 2 μB too high where those are about 2 μB or less. Plain r²SCAN also gives moments, small or large, to many metals that have no magnetic order."], "caution": "Some of these results are doubtful; see the notes after them.", "values": {"magnetic_order": "antiferromagnetic", "kind_of_order_is_decided_in_this_method": true, "net_moment_μB_per_formula_unit": 0.0, "site_moments_μB": {"Fe": [3.33, -3.33], "Rh1": [0.22, -0.22], "Rh2": [0.26, -0.26, 0.0], "Ir": [0.14, -0.14]}, "with_spin_orbit": {"sizes_of_spin_moments_μB": {"Fe": 3.32, "Rh": {"from": 0.0, "to": 0.24}}}, "without_it_on_the_same_k_points": {"sizes_of_spin_moments_μB": {"Fe": 3.33, "Rh": {"from": 0.0, "to": 0.25}}}, "list_of_orders": [{"order": "parallel spins", "energy_meV_per_magnetic_atom": 0}, {"order": "the ground state's order (spins opposed in 1/3 of the Fe–Fe pairs at 3.78 Å and half at 5.35 Å)", "energy_meV_per_magnetic_atom": 1.4}, {"order": "spins opposed in 1/3 of the Fe–Fe pairs at 3.78 Å and 2/3 at 5.35 Å", "energy_meV_per_magnetic_atom": 3.0}, {"order": "spins opposed in 2/3 of the Fe–Fe pairs at 3.78 Å and 2/3 at 5.35 Å", "energy_meV_per_magnetic_atom": 25}, {"order": "spins opposed in all of the Fe–Fe pairs at 3.78 Å and none at 5.35 Å", "energy_meV_per_magnetic_atom": 252}]}, "structure": {"cell": {"a": 5.343, "c": 7.571}, "sites": [["Fe", "4c", 0, 0.5, 0], ["Rh", "2a", 0, 0, 0], ["Rh", "8f", 0.25, 0.25, 0.25], ["Ir", "2b", 0, 0, 0.5]], "relaxed_in": "r²SCAN", "starting_structure": "a calculated one from the Alexandria database"}, "ground_state": {"method": "r²SCAN", "program": "dft", "energy_above_hull_meV_per_atom": 32}, "notes_on_the_results": {"notes": ["By their coarse meshes of k-points, the list's energies can be several meV off.", "Spins are opposed in 1/3 of the Fe–Fe pairs at 3.78 Å and in half at 5.35 Å. The spins form (100) layers 2.7 Å apart, two up and two down.", "This is the lowest state found from nine collinear starts. The list's distances and energies, per Fe, are from rougher runs with fewer k-points, on the structure relaxed from parallel spins. With the two compared states relaxed and with the full k-points, this state lies 5.9 meV per Fe below parallel spins. The list leaves out the state without moments, which lies at +1336.", "In its magnetic order, a distortion shifts atoms by up to 0.01 Å, which is averaged out in the structure that is given."]}}